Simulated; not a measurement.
{"material": "amorphous Sb₃₃Te₆₇", "family": "selector and phase-change alloys", "design": {"base": "Te", "second": "Sb", "second_percent": 33, "third": null, "third_percent": 0, "fourth": null, "fourth_percent": 0}, "nominal_atomic_percent": {"Sb": 33.0, "Te": 67.0}, "method": "One cell of this glass, which learned potentials quenched from the melt and DFT then relaxed. One cell's values scatter about the glass's. The melts were cooled under a load, which was chosen to bring six trial glasses near their measured densities. So fast a quench leaves more disorder than a real glass has, and the composition may really crystallise or unmix. VASP then calculated the cells in r²SCAN+rVV10 at one k-point, without spin. A cell counts as relaxed if no force is over 0.15 eV/Å. A learned potential proposes how the ions follow a strain or a field, and directions in which it slides are pinned. That can leave one cell's modulus a fifth too high. The moduli are Voigt's averages, an upper bound. Neighbours are counted within 0.4 Å of the sum of their covalent radii but not across four-membered rings, and their means are over the atoms. The mean bond length averages each kind of bond's median. The formation energy is from the elements' crystals and molecules, whose runs had their own cutoff and k-meshes, with no correction. The electrons' responses are plain r²SCAN's. The spectrum is of independent electrons on a finer mesh, with the empty bands raised by HSE06's shift. Tauc's line is fitted where α is 100,000 to 400,000 per cm. The index is at 1550 nm, from that spectrum alone. The index leaves out the defects' absorption, below the Tauc gap or under 0.25 eV in r²SCAN. A nearly gapless cell's index can be a fifth from the others'.", "check_against_measurements": {"summary": "Against measurements on chalcogenide films and glasses, this method's mean error, and its root-mean-square error in a change, were: density 3% low and 4% (32 cases, and 1 with no value); Young's modulus 14% low and 20% (32 cases); index 7% high and 11% (18 cases); dielectric constant κ 4% high and 24% (8 cases, and 2 with no value); Tauc gap 22% low and 29% (27 cases). Over amorphous materials of all sorts, they were 1% high and 2% for 50 bond lengths, and 1% high and 13% for 53 coordination numbers. Between like materials the Tauc gap did no better than predicting no change. There were too few cases to judge dielectric constant κ. No formation energy or thermal conductivity was compared.", "properties": {"density": {"bar": "met", "least_change_taken_as_resolved": "10%"}, "Young's modulus": {"bar": "missed, with an error in a change of 20%, against a bar of 13% and 44% for predicting no change", "least_change_taken_as_resolved": "22%"}, "refractive index": {"bar": "missed, with an error in a change of 11%, against a bar of 3.5% and 22% for predicting no change", "least_change_taken_as_resolved": "13%"}, "mean bond length": {"bar": "missed, with an error in a change of 2.7% among films, against a bar of 2% and 22% for predicting no change", "least_change_taken_as_resolved": "4%"}, "mean coordination number": {"bar": "missed, with an error in a change of 13% (15% among films), against a bar of 10% and 69% for predicting no change", "least_change_taken_as_resolved": "17%"}}, "failed": {"Tauc gap, between like materials": "an error in a change of 29%, against a bar of 9% and 24% for predicting no change"}}, "atoms_in_the_cell": {"Sb": 34, "Te": 69}, "density_g_per_cm3": 5.863, "youngs_modulus_gpa": 19.869, "mean_coordination": 2.602, "mean_bond_length_angstrom": 2.881, "formation_energy_ev_per_atom": 0.013, "bulk_modulus_gpa": 17.004, "shear_modulus_gpa": 7.611, "failures": [], "structure_from_the_learned_potential": {"cubic_cell_side_angstrom": 15.194, "positions_angstrom": {"Sb": [[11.013, 10.597, 0.702], [14.393, 13.74, 13.811], [10.668, 11.686, 11.724], [14.679, 5.44, 8.066], [0.146, 8.536, 4.237], [11.665, 7.576, 6.97], [5.851, 3.413, 2.943], [11.4, 14.824, 9.609], [8.47, 3.662, 6.168], [6.948, 10.344, 11.79], [3.259, 0.061, 0.419], [13.784, 13.628, 3.645], [11.134, 5.418, 3.546], [6.946, 7.303, 8.053], [3.141, 4.143, 5.781], [15.155, 10.974, 10.994], [11.001, 6.336, 15.003], [0.771, 5.049, 14.239], [8.756, 8.113, 2.361], [3.065, 7.274, 1.221], [3.47, 9.584, 9.555], [7.212, 13.099, 5.265], [3.209, 11.232, 13.617], [4.571, 3.678, 13.949], [10.627, 11.98, 7.048], [3.479, 12.438, 6.11], [13.188, 2.378, 11.853], [14.759, 11.646, 6.743], [3.432, 0.423, 8.498], [12.069, 6.312, 10.907], [8.307, 14.652, 12.153], [9.961, 1.922, 2.46], [5.722, 10.65, 1.513], [3.835, 4.385, 9.822]], "Te": [[9.94, 8.731, 11.209], [0.95, 9.096, 6.87], [12.045, 8.118, 1.965], [13.173, 4.538, 1.108], [2.905, 10.237, 1.377], [9.153, 9.194, 8.595], [0.454, 2.837, 6.581], [6.263, 2.846, 11.527], [1.755, 8.945, 11.838], [14.703, 3.061, 3.951], [7.305, 10.289, 5.742], [9.485, 1.823, 10.102], [8.189, 1.188, 7.758], [7.793, 5.585, 12.322], [5.012, 13.272, 14.663], [15.084, 1.718, 13.961], [1.88, 12.287, 8.62], [12.86, 7.684, 13.313], [10.821, 14.281, 3.282], [5.536, 7.661, 10.508], [5.053, 12.964, 3.496], [13.839, 1.073, 9.447], [2.551, 7.083, 4.005], [9.108, 10.926, 2.796], [12.467, 11.822, 9.179], [3.612, 1.944, 3.886], [1.002, 13.312, 0.747], [0.461, 7.629, 0.203], [8.553, 0.205, 0.309], [13.964, 14.735, 6.41], [4.698, 9.643, 6.414], [11.635, 4.934, 8.065], [1.765, 2.435, 9.826], [8.945, 4.736, 1.847], [11.138, 13.855, 0.51], [8.816, 8.404, 14.657], [13.757, 8.019, 9.341], [2.47, 6.305, 8.131], [5.743, 13.581, 7.606], [2.06, 15.113, 6.044], [13.784, 6.317, 5.301], [2.544, 4.048, 1.037], [11.221, 2.941, 5.071], [2.981, 5.724, 12.488], [13.628, 10.965, 13.457], [14.532, 4.765, 11.086], [11.419, 14.615, 12.472], [5.874, 5.323, 5.358], [5.411, 0.18, 11.469], [0.153, 0.653, 2.581], [5.307, 9.28, 13.924], [6.415, 5.723, 14.778], [10.033, 4.068, 13.059], [13.632, 11.243, 1.734], [8.303, 12.106, 13.692], [4.891, 2.67, 7.506], [8.608, 12.782, 9.95], [8.239, 5.06, 9.02], [7.56, 1.53, 4.206], [5.946, 8.139, 2.85], [5.972, 1.609, 0.515], [1.14, 13.455, 11.78], [9.33, 6.855, 5.313], [2.568, 1.132, 13.017], [12.039, 2.256, 0.12], [12.325, 10.837, 5.105], [11.117, 14.81, 6.476], [1.013, 11.895, 4.285], [4.627, 11.848, 10.95]]}}, "structure_relaxed_by_dft": {"cubic_cell_side_angstrom": 15.419, "positions_angstrom": {"Sb": [[10.588, 11.161, 0.401], [14.586, 13.919, 13.526], [10.741, 11.891, 11.742], [14.875, 5.581, 8.521], [0.153, 8.309, 4.273], [11.924, 7.556, 7.208], [6.179, 3.431, 2.942], [11.54, 15.213, 10.012], [8.559, 4.119, 6.277], [6.986, 10.727, 11.828], [2.896, 15.06, 0.376], [14.428, 14.279, 3.172], [11.492, 5.242, 3.618], [7.116, 7.511, 8.091], [3.516, 4.007, 5.994], [0.186, 11.133, 10.779], [11.357, 6.294, 15.376], [0.983, 5.094, 14.533], [8.91, 8.143, 2.363], [3.182, 7.56, 1.206], [3.459, 9.204, 9.495], [7.335, 13.097, 5.276], [3.324, 11.342, 13.522], [4.638, 3.531, 14.243], [10.493, 12.337, 7.311], [3.553, 12.716, 5.837], [13.363, 2.605, 12.411], [14.695, 11.864, 6.483], [3.52, 0.773, 9.151], [12.26, 6.57, 11.339], [8.436, 14.995, 12.512], [10.05, 1.79, 2.637], [5.855, 10.857, 1.326], [4.033, 4.769, 10.199]], "Te": [[10.046, 8.983, 11.406], [0.972, 9.39, 6.731], [12.324, 8.012, 2.435], [13.43, 4.4, 1.318], [3.03, 10.452, 1.361], [9.458, 9.131, 8.697], [0.756, 2.886, 6.791], [6.334, 2.826, 11.779], [1.797, 8.961, 11.813], [15.412, 3.114, 4.107], [7.128, 10.278, 5.727], [9.627, 1.938, 10.264], [8.428, 0.985, 7.911], [7.969, 5.604, 12.697], [4.949, 13.404, 14.747], [15.178, 1.698, 14.476], [1.83, 12.633, 8.229], [13.052, 7.916, 13.736], [10.929, 14.484, 3.356], [5.798, 7.931, 10.598], [5.35, 13.201, 3.306], [14.045, 1.193, 10.087], [2.482, 6.794, 3.869], [9.082, 11.001, 2.762], [12.473, 12.003, 9.319], [4.031, 1.947, 4.107], [0.657, 13.241, 0.424], [0.593, 7.747, 0.042], [8.478, 1.394, 15.154], [13.985, 14.877, 6.021], [4.331, 9.951, 6.027], [11.975, 4.958, 8.372], [1.941, 2.808, 10.354], [9.251, 4.744, 1.932], [11.551, 13.921, 0.757], [9.201, 8.395, 14.973], [13.979, 8.161, 9.569], [2.632, 6.542, 8.356], [5.656, 13.77, 7.452], [1.108, 15.291, 7.292], [14.136, 6.208, 5.61], [2.84, 4.183, 1.085], [11.482, 2.797, 4.993], [3.226, 5.868, 12.866], [13.882, 11.167, 13.101], [14.715, 5.004, 11.614], [11.296, 15.056, 12.871], [6.137, 5.432, 5.258], [5.253, 0.29, 11.439], [1.079, 0.814, 3.057], [5.476, 9.443, 13.965], [6.543, 5.546, 15.055], [10.381, 4.323, 13.209], [13.188, 10.374, 1.246], [8.246, 12.447, 13.911], [5.163, 2.766, 7.989], [8.712, 13.137, 10.119], [8.118, 5.065, 9.011], [7.682, 1.444, 4.214], [6.08, 8.238, 2.59], [5.883, 1.385, 0.587], [1.343, 13.584, 11.72], [9.626, 6.731, 5.506], [2.425, 1.12, 13.38], [12.572, 1.864, 0.728], [12.082, 11.283, 5.193], [10.737, 15.265, 6.789], [0.647, 12.075, 4.015], [4.593, 11.992, 10.938]]}}, "run_times": ["melt and quench on a learned NEP in LAMMPS, and an anneal on PET-MAD-S 1.6, 6 runs (97 to 103 atoms): 1,154 to 1,511 s each on 4 vCPUs (AMD EPYC).", "r²SCAN+rVV10 relaxation in VASP, 6 runs (97 to 103 atoms): 928 to 3,223 s each on 16 vCPUs (AMD EPYC, Intel Xeon).", "a step, with no result, 4 runs: 106 to 153 s each on 16 vCPUs (AMD EPYC).", "r²SCAN+rVV10 elastic constants in VASP, 6 runs (97 to 103 atoms): 1,190 to 2,395 s each on 16 vCPUs (AMD EPYC, Intel Xeon).", "HSE06 levels in VASP, 4 runs (97 to 103 atoms): 142 to 279 s each on 16 vCPUs (AMD EPYC, Intel Xeon).", "r²SCAN optical spectrum in VASP, 4 runs (97 to 103 atoms): 448 to 1,163 s each on 16 vCPUs (AMD EPYC, Intel Xeon)."]}